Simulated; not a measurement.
{"formula": "Ir2NiSi", "space_group": "I4/mcm", "property": "surface energy and work function", "of": {"face": "(0 0 1)", "terminations": ["2 Ir, with NiSi at 1.90 Å beneath it as cut", "NiSi, with 2 Ir at 1.90 Å beneath it as cut"]}, "method": {"name": "r²SCAN on a slab", "program": "dft", "known_error": "In our r²SCAN tests on four faces of Fe and Ni, work functions were 0.25 to 1.0 eV too low, and Fe's mean surface energy matched measurement; other magnets' are untested."}, "notes": ["The slab was started in the crystal's magnetic order, and no other was tried at the face.", "The surface stress is rough: in our test on one face of a metal, it went from 0.8 to 1.9 N/m with the mesh and the thickness.", "The moments are sizes, for each element's outermost atoms, however deep those lie. Each is within a sphere whose radius is about 0.4 of its atom's shortest bond, so a change in that bond at the face changes the value by that alone.", "The slab's two sides differ, so its energy and stress are their means, and any pair of numbers is in the order of the terminations.", "The slab is bare and stoichiometric. A learned potential (PET-OMat) chose its cut and starting positions, from which r²SCAN relaxed it, with its middle held. A reconstruction may have been missed, and no other thickness was tried.", "The values leave out spin–orbit coupling."], "caution": "The crystal's structure or ground state is in some doubt; see the notes after the results.", "values": {"mean_surface_energy_J_per_m2": 2.74, "work_function_eV": [5.25, 4.56], "mean_tensile_surface_stress_averaged_over_directions_N_per_m": 3.1, "outer_atoms_move_out_from_slab_middle_A": [{"Ir": -0.06}, {"Ni": -0.09, "Si": 0.02}], "moment_within_spheres_of_topmost_atoms_μB": [{"Ni": 0.8}, {"Ni": 0.05}], "their_moment_within_spheres_in_the_crystal_μB": [{"Ni": 0.4}, {"Ni": 0.4}]}, "structure": {"cell": {"a": 5.223, "c": 7.585}, "sites": [["Ir", "8h", 0.1878, 0.6878, 0], ["Ni", "4a", 0, 0, 0.25], ["Si", "4b", 0, 0.5, 0.25]], "relaxed_in": "r²SCAN", "starting_structure": "a calculated one, made by putting other elements into a structure from the Materials Project or the Crystallography Open Database and relaxing it with the learned potential PET-OMat", "slab": {"atoms": 24, "thickness_A": 11.4, "surface_cell": {"a": 5.22, "b": 5.22, "gamma": 90.0}}}, "ground_state": {"method": "r²SCAN", "program": "dft", "energy_above_hull_meV_per_atom": 2, "magnetic_order": "ferromagnetic"}, "notes_on_the_results": {"notes": ["The cut breaks 29.3 Ir–Ni (2.69 Å) and 29.3 Ir–Si (2.35 to 2.99 Å) bonds per nm², for the two new faces together.", "The remaining notes are on the crystal's structure and ground state.", "DFT often gives a metal weak moments that the real one lacks, so this one's may not be real."]}, "run_times": {"this_property": ["The learned potential PET-OMat, first guess at the structure, which DFT may not use (8 atoms): 8 s on 4 vCPUs (AMD EPYC).", "The learned potential PET-OMat, screening and relaxations of candidate slabs, 3 runs (at most 96 atoms): from 36 s (1 face) to 2.4 min (12 faces) on 16 vCPUs (AMD EPYC), summing to 3.7 min.", "r²SCAN relaxation in a fixed cell, 4 runs (spin-polarised, cell with vacuum): from 1.9 min (24 atoms, 49 k-points, 5 steps) to 3.0 min (48 atoms, 25 k-points, 5 steps) on 16 vCPUs (Intel Xeon), summing to 9.5 min.", "r²SCAN single point, 8 runs (spin-polarised): from 46 s (8 atoms, 2,178 k-points) to 24 min (48 atoms, 64 k-points, cell with vacuum) on 16 vCPUs (Intel Xeon), summing to 36 min.", "Together these used 13 vCPU-hours.", "These runs were for 4 cuts of its faces together."]}}